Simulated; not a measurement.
{"formula": "YWB4", "space_group": "Pbam", "property": "lattice thermal conductivity", "of": {"temperature_K": 300}, "method": {"name": "the phonons' Boltzmann equation with three-phonon, four-phonon and isotope scattering, and wave-like tunnelling between branches, on forces from r²SCAN", "program": "The DFT code, phono3py 4.13 and FourPhonon 1.3, with our own scripts for the force constants", "known_error": "In our test of r²SCAN near 300 K on 44 crystals that are bonded in three dimensions, it lay typically 13% above single crystals' measured values and 50% above polycrystals', and one in ten was off by a factor of 2."}, "notes": ["The crystal is taken as perfectly ordered, and any mixing of its elements on one kind of site, as in a solid solution, would usually lower the conductivity, and greatly if their masses differ widely.", "The conductivity is a mean over directions, for the perfect lattice as it is at 0 K, whether or not that survives to this temperature.", "The force constants were fitted to the forces in 58 randomly displaced supercells, with Born charges found by perturbation theory with r²SCAN.", "The strongest bonds set the cubic forces' share, which says little of a loosely held atom.", "The carriers' medians are weighted by the heat that each mode carries, and that of the free path needn't be the product of the other two. These medians follow whichever modes still carry the heat, so more scattering can raise them.", "Branches are counted from the lowest at each wavevector.", "The phonons' mesh has 273 wavevectors, and a listed mode's share of the heat is that of all its equivalent wavevectors together. The modes nearest Γ also stand for the longer waves that the mesh misses, so their shares, and those of the lowest frequencies, depend on the mesh.", "Tunnelling between branches is in the conductivity, and is left out of the shares of the heat and of the medians.", "The grains' walls are taken to scatter every phonon. The values by axis within one grain have the bulk crystal's tunnelling.", "Wavevectors q are in the reciprocal axes of the conventional cell.", "The values leave out spin–orbit coupling.", "The remaining notes are on the crystal's structure and ground state.", "In an intermetallic compound, boride, carbide or silicide of a transition metal, the gap in r²SCAN can be too wide as well as too narrow."], "structure": {"cell": {"a": 6.03, "b": 11.653, "c": 3.62}, "sites": [["Y", "4g", 0.1272, 0.1494, 0], ["W", "4g", 0.1297, 0.4161, 0], ["B", "4h", 0.024, 0.693, 0.5], ["B", "4h", 0.1136, 0.5472, 0.5], ["B", "4h", 0.1341, 0.9681, 0.5], ["B", "4h", 0.214, 0.8139, 0.5]], "relaxed_in": "r²SCAN", "starting_structure": "a calculated one from the Materials Project"}, "values": {"conductivity_W_per_m_K": 41, "conductivity_by_axis_W_per_m_K": {"a": 37, "b": 33, "c": 54}, "isotopically_pure_conductivity_W_per_m_K": 44, "conductivity_in_100_nm_grains_W_per_m_K": 13, "conductivity_by_axis_within_one_100_nm_grain_W_per_m_K": {"a": 13, "b": 11, "c": 16}, "frequency_below_which_heat_is_carried_in_100_nm_grains_cm-1": {"50%": 119, "90%": 215}, "percent_of_heat_by_the_lowest_three_branches_in_100_nm_grains": 52, "lattice_thermal_diffusivity_mm2_per_s": 16, "isochoric_heat_capacity_MJ_per_m3_K": 2.56, "heat_carriers": {"median_free_path_nm": 240, "median_speed_km_per_s": 4.3, "median_lifetime_ps": 57, "percent_of_heat_capacity_that_carries_half_the_heat": 0.84}, "frequency_below_which_heat_is_carried_cm-1": {"50%": 92, "90%": 152}, "percent_of_heat_by_frequency_cm-1": {"0 to 60": 23, "60 to 80": 16, "80 to 100": 17, "100 to 120": 18, "120 to 140": 12, "140 to 160": 6, "160 to 180": 3, "180 to 200": 1, "over 200": 4}, "percent_of_heat_by_branch": {"1": 23, "2": 19, "3": 29, "4": 5, "5": 11, "6": 4, "7 to 72": 8}, "modes_that_carry_the_most_heat": [{"branch": 3, "at": "q = (0, 0, 1/13)", "equivalent_wavevectors": 2, "frequency_cm-1": 51, "speed_km_per_s": 7.1, "lifetime_ps": 380, "percent_of_heat": 8.1}, {"branch": 1, "at": "q = (1/7, 0, 1/13)", "equivalent_wavevectors": 4, "frequency_cm-1": 50, "speed_km_per_s": 4.5, "lifetime_ps": 150, "percent_of_heat": 2.6}, {"branch": 3, "at": "q = (0, 0, 2/13)", "equivalent_wavevectors": 2, "frequency_cm-1": 100, "speed_km_per_s": 6.4, "lifetime_ps": 170, "percent_of_heat": 2.4}, {"branch": 1, "at": "q = (0, 1/3, 1/13)", "equivalent_wavevectors": 4, "frequency_cm-1": 56, "speed_km_per_s": 4.4, "lifetime_ps": 120, "percent_of_heat": 2.4}, {"branch": 3, "at": "q = (0, 1/3, 0)", "equivalent_wavevectors": 2, "frequency_cm-1": 71, "speed_km_per_s": 6.8, "lifetime_ps": 75, "percent_of_heat": 2.3}, {"branch": 3, "at": "q = (0, 1/3, 1/13)", "equivalent_wavevectors": 4, "frequency_cm-1": 87, "speed_km_per_s": 6.2, "lifetime_ps": 58, "percent_of_heat": 2.2}, {"branch": 3, "at": "q = (1/7, 0, 1/13)", "equivalent_wavevectors": 4, "frequency_cm-1": 78, "speed_km_per_s": 6.7, "lifetime_ps": 55, "percent_of_heat": 2.1}, {"branch": 3, "at": "q = (1/7, 0, 0)", "equivalent_wavevectors": 2, "frequency_cm-1": 60, "speed_km_per_s": 7.2, "lifetime_ps": 81, "percent_of_heat": 2.1}], "heat_capacity_weighted_anharmonic_linewidth_percent_of_frequency": 0.37, "cubic_forces_at_classical_thermal_displacements_percent_of_harmonic": 11, "four_phonon_percent_of_heat_carrying_phonons_scattering": 1, "tunnelling_percent_of_conductivity": 1}, "ground_state": {"method": "r²SCAN", "program": "dft", "energy_above_hull_meV_per_atom": 0, "magnetic_order": "none"}, "notes_on_the_results": {"notes": ["The conductivity would be 2% higher without four-phonon scattering, and 1% higher in the relaxation-time approximation.", "Our own correction for the longest sound waves, which phono3py's mesh samples poorly, gives 15% of the conductivity.", "By the fitted force constants, the lowest optical mode at Γ is 109 cm⁻¹, moving the atoms mostly along a, with 69% of its kinetic energy on W and 25% on Y; and the lowest mode of the waves that double the cell, at q = (0, 1/2, 0), is 69 cm⁻¹, moving the atoms mostly along c, with 63% of its kinetic energy on W, 26% on Y and 11% on B.", "A separate calculation of its harmonic spectrum, by frozen waves, found no imaginary mode at its own wavevectors."]}, "run_times": {"this_property": ["Drawing of randomly displaced supercells: 2 s on 4 vCPUs (Intel Xeon).", "r²SCAN single point, 62 runs: from 22 s (72 atoms, 24 k-points) to 97 s (120 atoms, 36 k-points) on 16 vCPUs (AMD EPYC), summing to 46 min.", "r²SCAN DFPT permittivity and Born charges with their ground state (24 atoms, 162 k-points, 750-point k-mesh for the density and further k-points of its own for the field's response): 95 s on 16 vCPUs (AMD EPYC).", "phono3py and FourPhonon, phonon Boltzmann transport with three-phonon scattering and randomly sampled four-phonon processes, after a fit of force constants to given forces (24 atoms, 273 three-phonon q-points): 4.1 min on 16 vCPUs (AMD EPYC).", "Together these used 14 vCPU-hours."]}}